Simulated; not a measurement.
{"formula": "Ba4Ir2O9", "space_group": "P-3m1", "property": "band gap", "method": {"name": "HSE06, without phonons or spin–orbit coupling", "program": "dft"}, "notes": ["HSE06 exaggerates a metal's splitting of the spins, and can make a half-metal of one that really has no such gap, or no moments.", "The calculation keeps the crystal's symmetry, so it could miss a gap that needs orbitals or charges to order, or atoms to pair.", "Spin–orbit coupling, which is left out, can open a gap in a partly filled 4d or 5d shell.", "An atomic sphere holds only a third to three quarters of a 4d or 5d ion's spin.", "The remaining notes are on the crystal's structure and ground state.", "Without a U, r²SCAN can turn an insulating oxide or halide with moments into a metal.", "The magnetic orders were compared without spin–orbit coupling, which is strong on Ir, and can change which is lowest.", "r²SCAN can give a metal moments that are too large, or that the real one lacks, and can choose the wrong order."], "caution": "Some of these results are doubtful; see the notes after them.", "values": {"band_gap_eV": 0.0, "gap_of_one_spin_eV": 3.65, "sizes_of_the_largest_moments_within_atomic_spheres_μB": {"Ir": 0.87, "O": 0.18}}, "structure": {"cell": {"a": 5.855, "c": 8.04}, "sites": [["Ba", "1a", 0, 0, 0], ["Ba", "1b", 0, 0, 0.5], ["Ba", "2d", "1/3", "2/3", 0.2744], ["Ir", "2d", "1/3", "2/3", 0.8539], ["O", "3e", 0.5, 0, 0], ["O", "6i", 0.1791, 0.8209, 0.7198]], "relaxed_in": "r²SCAN", "starting_structure": "a calculated one, made by putting other elements into a structure from the Materials Project or the Crystallography Open Database and relaxing it with the learned potential PET-OMat"}, "ground_state": {"method": "r²SCAN", "program": "dft", "energy_above_hull_meV_per_atom": 24, "band_gap_eV": 0.0, "band_gap_with_spin_orbit_eV": 0.0, "magnetic_order": "ferromagnetic", "kind_of_order_is_decided_in_this_method": false}, "notes_on_the_results": {"notes": ["It is a half-metal in HSE06: the majority spin has a gap of 3.65 eV, with the Fermi level about 1.1 eV above the gap's lower edge.", "HSE06's state is the lower of two that were found with the d or f orbitals filled differently, by 1 meV per atom.", "In r²SCAN it is a half-metal too.", "The remaining notes are on the crystal's structure and ground state.", "The magnetic order is undecided, since the lowest states are too close to rank with confidence.", "The Ir ions lie on a symmetry axis and, by a rough count from the net moment, may have their d level partly filled, and no run started from a Jahn–Teller distortion that alternates from ion to ion. So r²SCAN could have missed a gap that needs such a distortion, or an order of the orbitals or charges.", "Spin–orbit coupling takes the ground state's density of states at the Fermi level from 0.17 to 0.21 per eV per atom.", "By the formula's charges, its Ir has four 5d electrons, and in an octahedron spin–orbit coupling usually leaves such an ion with no moment (J = 0). So the real crystal may well have no moments on Ir, and no order of them. In our tests K₂OsBr₆ and Ba₂YIrO₆ kept their moments even with the coupling, though both are really non-magnetic (Warzanowski et al., doi:10.1103/PhysRevB.108.125120, 2023; and Hammerath et al., arXiv:1707.06027, 2017)."], "on_the_method": {"known_error": "In our tests HSE06 and r²SCAN disagreed on which magnets are half-metals, as on Co₂MnSi and Co₂FeSi, and we have no test of one spin's gap against measurement."}}, "run_times": {"this_property": ["HSE06 single point with band energies (15 atoms, 100 k-points, bands at 5 k-points, spin-polarised): 2.8 min on 16 vCPUs (AMD EPYC).", "HSE06 single point with band energies (15 atoms, 100 k-points, bands at 5 k-points, spin-polarised): 4.8 min on 32 vCPUs (AMD EPYC).", "PBEsol+U single point, 5 runs (15 atoms, 18 k-points, spin-polarised): 12 to 87 s each on 4 vCPUs, summing to 2.9 min.", "PBEsol+U search for the lowest filling of the orbitals (15 atoms, 18 k-points, spin-polarised, light settings): 2.2 min on 4 vCPUs (Intel Xeon).", "Together these used 3.6 vCPU-hours."]}}